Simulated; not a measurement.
{"property": "core-level binding energies and their shifts (XPS)", "surface": "amorphous SiO₂ with 4.1 F per nm²", "species": "Hf(OMe)4 (tetramethoxohafnium), adsorbed whole. Its Hf is bonded to 1 O of the surface; 1 of its O is bonded to 1 Si of the surface.", "structure_from": "r²SCAN+rVV10 in our DFT code relaxed it, after a search with a learned potential. It's the lowest structure found in which the adsorbate stays whole, but the search also met a lower product of a reaction. In that functional it lies at -1.31 eV from the clean slab and the free adsorbate.", "series": ["Core levels after adsorption of compounds of Hf on amorphous SiO₂ with 4.1 F per nm², changing the ligands", "Core levels after adsorption of Hf(OMe)4 on amorphous SiO₂, changing how the surface is ended"], "slab": "The slab was cut from a glass that the learned potential PET-MAD-S 1.6 quenched from the melt, and that r²SCAN+rVV10 relaxed to zero stress. Its lower part is held, and the cut bonds there are capped with H or OH. That potential chose which silanols to condense, and annealed the top, and r²SCAN+rVV10 then chose among several forms. F took the place of every silanol's OH, and one Si bears two. Here its cell has 58 O, 29 Si, 18 H, 6 F, Hf and 4 C in all, on 1.45 nm², which makes 0.69 of the added species per nm². This is one patch of 1.5 nm² of one glass, whose sites differ from each other and from other patches'. It has strained small rings, and hollows about 5 Å deep. Its highest filled level lies at its back. The clean face is metastable, as a rearranged form of a slab of 95 atoms lies about 1.6 eV lower in r²SCAN+rVV10.", "definition": "A binding energy is the energy that takes one electron out of that atom's core shell, with the other electrons relaxed and the nuclei held, as in the main line of an X-ray photoelectron spectrum (XPS). It counts from the clean face's vacuum level, with the substrate's own lines held where they are on the clean face, as spectra are aligned in practice. A measured spectrum counts from the sample's Fermi level, and so lies several eV lower, so it's the distances between the lines here, the substrate's included, that compare with one. A shift is this line less the other, so that a positive one is a higher binding energy. Its initial-state part is the change in the depth of the shell's Kohn–Sham level without a hole, and its final-state part is the rest, which is negative where the hole is better screened. Satellites, multiplets and vibrations are left out.", "method": "Plane-wave PAW DFT in VASP 6.6.1, in r²SCAN, HSE06 and PBEsol, all on that one structure, with a cutoff of 450 eV, real-space projectors, Gaussian smearing of 0.05 eV, the Γ point, and the Coulomb kernel cut off across the vacuum. The PAW files are O, Si_GW, H, F, Hf_sv_GW and C. Each energy is the difference of two self-consistent total energies, with and without the hole (ΔSCF). The hole is spherical and has no spin, and the rest of the core is frozen. The runs have no spin. The electron leaves the slab. Our own classical correction turns the thin slab, with a hole in every cell, into a thick solid with one hole. It treats the hole as a charge in a layered dielectric (after Komsa and Pasquarello, Phys. Rev. Lett. 110, 095505, 2013), whose permittivity is the slab's own answer to a field in r²SCAN. With a hole the bands' fillings are held, with few or no empty bands, so VASP's warnings of too few bands and of their order are expected. The energy is minimised until a step gains under 3 meV, or for at most 16 steps (twice, if those still gain over 30), in PBEsol from the ground state's orbitals, and then in each other functional from the last one's. That aims at the state which grows out of the ground state, though where the hole pulls an empty level down, electrons can drift into it. Charges are Bader's, from critic2, and count the hole's own. They're only a rough guide to a shift, since a hole makes its atom's basin swell, and the border between two atoms of one element moves easily. So a species' gain of Bader electrons overstates what the hole draws from the slab, most of all where its atom is bonded to the surface. A bond here is a distance within about 0.4 Å of the sum of two covalent radii.", "scale": "The calculation gives only differences, so each functional is made to match one measured line of each element, which no shift depends on: Hf 4f7/2 at 14.2 eV from the Fermi level in hafnium (as given by the X-Ray Data Booklet), with HSE06 made to match r²SCAN on HfCl4 gas instead; O 1s at 539.9 eV in H2O gas (as given by Ozaki et al., 2016); C 1s at 290.84 eV in CH4 gas (as given by Wang and Chong, 2025); Si 2p3/2 at 107.1 eV in SiH4 gas (our estimate from the 107.3 eV that Ozaki et al., 2016 give for Si 2p, which we take for the doublet's centre). ", "known_errors": "Our lab check was on OH, water and small molecules on oxides, half of them on TiO₂. r²SCAN missed 14 measured shifts between two lines of one element in one sample by 0.30 eV on average, or 11% of their mean size (HSE06 by 0.31 eV and PBEsol by 0.29 eV), and by 1.1 at most, and had the right sign in 14 of the 14 of 0.2 eV or more. It missed 4 distances between lines of unlike elements by 0.34 eV on average, or 0.16% (HSE06 by 0.26 eV and PBEsol by 0.53 eV), and by 0.5 at most. That met our own marks. It had no case like this one, with such a species on this sort of substrate, so these values' errors may be larger. A transition metal's own line in a compound is less sure: r²SCAN missed 6 measured shifts of Ti, Cr, Fe and Co between gases by 0.45 eV on average, or 18% (HSE06 by 0.30 eV). The scale of Hf is set in a metallic crystal, and carries over to other materials less well. On such scales r²SCAN's binding energies of gases were off from measurements by -0.1 to +0.1 eV for Sn, -1.2 to -0.3 eV for Ti, -1.1 to -0.3 eV for Cr, +0.3 to +0.4 eV for Fe and +0.2 to +0.9 eV for Co (at most 0.3%), and no other element was tested. A distance between such a line and another element's has that error too, and shifts between like compounds should be surer. On the molecules by which we chose the PAW files, r²SCAN's shifts differed on average from those of all-electron PySCF, whose whole core relaxes, by 0.04 eV for Hf (2%; 3 molecules; 0.25 eV in the final-state part alone), 0.03 eV for O (2%; 8 molecules; 0.05 eV in the final-state part alone), 0.05 eV for C (1%; 10 molecules; 0.03 eV in the final-state part alone) and 0.18 eV for Si (7%; 6 molecules; 0.11 eV in the final-state part alone). In tests on a few insulators and semiconductors, a line moved by 0.03 eV on average and 0.16 at most with the holes twice as far apart, at the same coverage (21 holes, in PBEsol); by 0.03 eV on average and 0.10 at most with a thicker slab (9 holes, in PBEsol); by 0.01 eV on average and 0.08 at most with a finer k-mesh (15 holes, in PBEsol); by 0.03 eV on average and 0.13 at most with a cutoff of 600 eV and exact projectors (9 holes, in r²SCAN). Between our thin slabs of one compound, the distance of the substrate's own lines from each other varies by up to about 0.4 eV (0.7 in SrTiO₃). No shift of a surface species from a free molecule was checked against measurements, and such a one also has the error of the face's vacuum level. The lines are for this coverage, and include the field of the species in the other cells. In three PBEsol tests outside metals, a quarter of the coverage moved a line by 0.14 to 0.37 eV, or 14 to 27% of the species' change to the vacuum level. A line also depends on its structure: bonds 0.02 Å shorter moved one molecule's Hf 4f by 0.22 eV.", "substrate": {"about": "Its own lines are of a hole on one atom near the clean slab's middle, which is only 5 Å under its outermost atoms, moved by their initial-state shifts to the mean of that element's atoms there.", "binding_energy_eV": {"Si 2p3/2": {"r²SCAN": 109.51, "HSE06": 109.57, "PBEsol": 109.25}, "O 1s": {"r²SCAN": 538.8, "HSE06": 538.8, "PBEsol": 538.77}}, "standard_deviation_of_those_atoms'_levels_in_r²SCAN_eV": {"Si": 0.17, "O": 0.17}, "electronic_permittivity_in_the_slab's_middle_in_r²SCAN": 2.3, "change_of_the_vacuum_level_from_the_clean_face's_in_r²SCAN_eV": -1.05}, "lines": [{"line": "Hf 4f7/2", "atom": "Hf1", "which_is": "Hf in Hf(OMe)4, bonded to 4 O, and to O of the surface", "atoms_like_it_with_itself": 1, "bond_lengths_ang": {"O": [1.89, 1.91, 1.91, 2.21], "surface O": [2.17]}, "height_over_the_clean_face's_outermost_heavy_atom_ang": 1.5, "binding_energy_eV": {"r²SCAN": 22.53, "HSE06": 22.56, "PBEsol": 22.14}, "shifts": [{"from": "free Hf(OMe)4's Hf bonded to 4 O", "eV": {"r²SCAN": 1.0, "HSE06": 1.01, "PBEsol": 0.94}, "initial-state_part_in_r²SCAN_eV": 1.61, "final-state_part_in_r²SCAN_eV": -0.61}], "in_r²SCAN": {"bader_charge_without_and_with_the_hole_e": [2.59, 2.75], "species'_gain_of_bader_electrons_with_the_hole": 0.14, "correction_for_the_hole's_images_already_included_eV": 2.54}}, {"line": "O 1s", "atom": "O2", "which_is": "O in Hf(OMe)4, bonded to C and Hf, and to Si of the surface", "atoms_like_it_with_itself": 1, "bond_lengths_ang": {"C": [1.44], "Hf": [2.21], "surface Si": [1.74]}, "height_over_the_clean_face's_outermost_heavy_atom_ang": 0.5, "binding_energy_eV": {"r²SCAN": 539.02, "HSE06": 539.05, "PBEsol": 539.07}, "shifts": [{"from": "the substrate's own line", "eV": {"r²SCAN": 0.22, "HSE06": 0.25, "PBEsol": 0.29}, "initial-state_part_in_r²SCAN_eV": 0.51, "final-state_part_in_r²SCAN_eV": -0.29}, {"from": "free Hf(OMe)4's O bonded to C and Hf", "eV": {"r²SCAN": 2.13, "HSE06": 2.18, "PBEsol": 2.06}, "initial-state_part_in_r²SCAN_eV": 2.63, "final-state_part_in_r²SCAN_eV": -0.5}], "in_r²SCAN": {"bader_charge_without_and_with_the_hole_e": [-1.36, -0.79], "species'_gain_of_bader_electrons_with_the_hole": 0.14, "correction_for_the_hole's_images_already_included_eV": 2.44}}, {"line": "C 1s", "atom": "C3", "which_is": "C in Hf(OMe)4, bonded to 3 H and O", "atoms_like_it_with_itself": 4, "bond_lengths_ang": {"H": [1.09, 1.09, 1.09], "O": [1.4]}, "height_over_the_clean_face's_outermost_heavy_atom_ang": 1.5, "binding_energy_eV": {"r²SCAN": 292.36, "HSE06": 292.39, "PBEsol": 292.28}, "shifts": [{"from": "free Hf(OMe)4's C bonded to 3 H and O", "eV": {"r²SCAN": 0.39, "HSE06": 0.39, "PBEsol": 0.34}, "initial-state_part_in_r²SCAN_eV": 1.01, "final-state_part_in_r²SCAN_eV": -0.62}], "in_r²SCAN": {"bader_charge_without_and_with_the_hole_e": [0.52, -0.52], "species'_gain_of_bader_electrons_with_the_hole": 0.06, "range_of_the_like_atoms'_initial-state_shifts_from_this_one_eV": [-0.01, 0.4], "correction_for_the_hole's_images_already_included_eV": 2.53}}, {"line": "O 1s", "atom": "O4", "which_is": "O in Hf(OMe)4, bonded to C and Hf", "atoms_like_it_with_itself": 3, "bond_lengths_ang": {"C": [1.39], "Hf": [1.91]}, "height_over_the_clean_face's_outermost_heavy_atom_ang": 3.1, "binding_energy_eV": {"r²SCAN": 537.58, "HSE06": 537.57, "PBEsol": 537.67}, "shifts": [{"from": "the substrate's own line", "eV": {"r²SCAN": -1.23, "HSE06": -1.24, "PBEsol": -1.1}, "initial-state_part_in_r²SCAN_eV": -0.87, "final-state_part_in_r²SCAN_eV": -0.36}, {"from": "free Hf(OMe)4's O bonded to C and Hf", "eV": {"r²SCAN": 0.69, "HSE06": 0.69, "PBEsol": 0.66}, "initial-state_part_in_r²SCAN_eV": 1.25, "final-state_part_in_r²SCAN_eV": -0.56}], "in_r²SCAN": {"bader_charge_without_and_with_the_hole_e": [-1.24, -0.7], "species'_gain_of_bader_electrons_with_the_hole": 0.1, "range_of_the_like_atoms'_initial-state_shifts_from_this_one_eV": [-0.01, 0.13], "correction_for_the_hole's_images_already_included_eV": 2.65}}, {"line": "Si 2p3/2", "atom": "Si5", "which_is": "surface Si bonded to 4 O, and to O of the species", "atoms_like_it_with_itself": 1, "bond_lengths_ang": {"O": [1.65, 1.67, 1.7, 1.82], "species O": [1.74]}, "height_over_the_clean_face's_outermost_heavy_atom_ang": -1.3, "binding_energy_eV": {"r²SCAN": 109.52, "HSE06": 109.6, "PBEsol": 109.22}, "shifts": [{"from": "the substrate's own line", "eV": {"r²SCAN": 0.01, "HSE06": 0.03, "PBEsol": -0.03}, "initial-state_part_in_r²SCAN_eV": 0.25, "final-state_part_in_r²SCAN_eV": -0.24}], "in_r²SCAN": {"bader_charge_without_and_with_the_hole_e": [3.25, 3.44], "correction_for_the_hole's_images_already_included_eV": 2.31}}, {"line": "O 1s", "atom": "O6", "which_is": "surface O bonded to 2 Si, and to Hf of the species", "atoms_like_it_with_itself": 1, "bond_lengths_ang": {"Si": [1.61, 1.82], "species Hf": [2.17]}, "height_over_the_clean_face's_outermost_heavy_atom_ang": -0.5, "binding_energy_eV": {"r²SCAN": 538.52, "HSE06": 538.56, "PBEsol": 538.53}, "shifts": [{"from": "the substrate's own line", "eV": {"r²SCAN": -0.28, "HSE06": -0.25, "PBEsol": -0.25}, "initial-state_part_in_r²SCAN_eV": 0.01, "final-state_part_in_r²SCAN_eV": -0.29}], "in_r²SCAN": {"bader_charge_without_and_with_the_hole_e": [-1.57, -0.91], "correction_for_the_hole's_images_already_included_eV": 2.37}}], "agreement_of_the_functionals": {"shifts_whose_sign_they_agree_on": 7, "shifts_whose_sign_they_disagree_on": 0, "other_shifts_within_0.1_eV_of_zero_in_one_or_more": 1, "their_mean_span": "0.07 eV, or 9% of the shifts' mean size"}, "clean_face's_top_atoms'_binding_energies_in_r²SCAN_eV": ["Si bonded to F and 3 O, 1.6 Å deep: 109.78", "O bonded to 2 Si, 2.7 Å deep: 538.83", "Si bonded to 2 F and 2 O, 1.5 Å deep: 110.30", "Si bonded to 4 O, 2.1 Å deep: 109.64"], "structure": {"about": "In Å, with z along the outward normal. The atoms with lines are numbered, and the rest of the species and the slab's nearest atoms follow.", "cell_ang": [[12.048, 0.0, 0.0], [-0.184, 12.041, 0.0], [0.0, 0.0, 26.0]], "atoms": ["Hf1 0.00 0.00 0.00", "O2 1.76 0.79 -1.08", "C3 -2.05 2.55 0.02", "O4 1.03 -0.06 1.61", "Si5 1.60 0.48 -2.78", "O6 0.31 -0.59 -2.07", "C 2.64 1.76 -0.47", "H 3.67 1.53 -0.71", "H 2.39 2.76 -0.82", "H 2.48 1.69 0.61", "O -1.04 1.58 -0.03", "H -2.82 2.27 0.74", "H -1.63 3.52 0.31", "H -2.52 2.65 -0.97", "C 1.71 -0.26 2.81", "H 1.46 -1.24 3.23", "H 1.43 0.51 3.54", "H 2.79 -0.21 2.66", "C -2.03 -2.59 0.37", "O -1.17 -1.50 0.19", "H -1.99 -2.93 1.41", "H -3.06 -2.30 0.13", "H -1.73 -3.42 -0.28", "Si -0.40 -1.80 -2.86", "O 2.78 1.59 -3.08", "O 0.45 1.25 -3.70", "O 2.32 -0.88 -3.51", "F 7.74 2.46 -2.69", "F -0.04 -3.16 -2.14", "O -1.98 -1.51 -2.78", "O 0.14 -1.90 -4.39", "F -4.38 -2.37 -2.21", "O 5.15 2.64 -2.68", "F -0.51 4.98 -1.81", "F -2.53 -3.95 -3.03", "Si 1.75 -1.83 -4.71", "O -2.91 5.18 -2.70", "O -1.16 3.34 -3.69", "Si 3.99 2.31 -3.77", "Si -0.07 2.50 -4.57", "Si -1.39 4.83 -3.11", "Si -3.17 -2.51 -3.18", "F -4.50 6.89 -1.52"]}, "run_times": ["the ground state of a slab in VASP, in PBEsol and then r²SCAN and then HSE06, with its answer to a field (116 atoms): 1,046 s on 16 vCPUs (Intel Xeon).", "a core hole of a slab in VASP, in PBEsol and then r²SCAN and then HSE06, 6 runs (116 atoms): 553 to 1,127 s each on 16 vCPUs (AMD EPYC, Intel Xeon)."]}